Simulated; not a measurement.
{"formula": "BiMoO4F", "space_group": "C2/m", "property": "band gap", "method": {"name": "HSE06, without phonons or spin–orbit coupling, but for the values that name the coupling", "program": "dft"}, "notes": ["HSE06's band edges were sought on its k-mesh, at points where the ground state's bands lie at or near their edges, and where its own levels pointed to a narrower gap. So a place that symmetry doesn't fix is usually taken from those bands, and is only rough.", "The change that spin–orbit coupling makes to the gap is from HSE06 made self-consistent with it.", "Coordinates of k are in the reciprocal axes of the conventional cell."], "structure": {"cell": {"a": 9.781, "b": 7.446, "c": 7.134, "beta": 107.71}, "sites": [["Bi", "4i", 0.2009, 0, 0.1305], ["Mo", "4i", 0.3493, 0, 0.7112], ["O", "4i", 0.2487, 0, 0.4589], ["O", "4i", 0.4684, 0, 0.2613], ["O", "8j", 0.1935, 0.3111, 0.1646], ["F", "4i", 0.011, 0, 0.8264]], "relaxed_in": "r²SCAN", "starting_structure": "a calculated one from the Alexandria database"}, "values": {"band_gap_eV": 4.61, "gap_type": "indirect", "valence_top_at": "near k = (0.59, 0, 0.24)", "conduction_bottom_at": "zone-boundary point k = (1, 0, −0.5)", "least_direct_gap_eV": 4.75, "least_direct_gap_at": "near k = (0.79, 0, 0.3)", "band_gap_with_spin_orbit_eV": 4.32, "least_direct_gap_with_spin_orbit_eV": 4.47}, "ground_state": {"method": "r²SCAN", "program": "dft", "energy_above_hull_meV_per_atom": 14, "band_gap_eV": 3.77, "band_gap_with_spin_orbit_eV": 3.53, "magnetic_order": "none"}, "notes_on_the_results": {"notes": ["The remaining notes are on the crystal's structure and ground state.", "The crystal lies 14 meV per atom above another structure of this formula, one built by analogy with a form of YMoO₄F, in space group P2_1/c."], "on_the_method": {"known_error": "In our tests on 35 oxides of early transition metals to which it gave over 4 eV, HSE06's gap was always wider than the measured one, mostly an edge of absorption, by 1.0 eV on average."}}, "run_times": {"this_property": ["HSE06 single point with band energies, 2 runs (14 atoms): 18 s (3×3×3 k-mesh, bands at 7 k-points) and 19 s (18 k-points, bands at 4 k-points) on 16 vCPUs (AMD EPYC).", "HSE06+SOC single point with band energies (14 atoms, 18 k-points, bands at 4 k-points): 1.8 min on 16 vCPUs (AMD EPYC).", "Together these used 39 vCPU-minutes."]}}